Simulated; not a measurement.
{"formula": "BaSn4Te5", "space_group": "Immm", "property": "band gap", "method": {"name": "HSE06, without phonons or spin–orbit coupling, but for the values that name the coupling", "program": "dft", "known_error": "In our tests on 27 semiconductors to which it gave under 1 eV, HSE06 missed the measured gap by 0.2 eV on average."}, "notes": ["HSE06's band edges were sought on its k-mesh, at points where the ground state's bands lie at or near their edges, and where its own levels pointed to a narrower gap. So a place that symmetry doesn't fix is usually taken from those bands, and is only rough.", "The change that spin–orbit coupling makes to the gap is from HSE06 made self-consistent with it.", "In our tests on 16 gaps under 4 eV, HSE06 with the coupling was 0.2 eV narrower than measured on average, and it can be 1 eV narrower in an ionic crystal.", "Coordinates of k are in the reciprocal axes of the conventional cell."], "values": {"band_gap_eV": 0.77, "gap_type": "indirect", "valence_top_at": "near k = (0, 0.45, 0)", "conduction_bottom_at": "zone-boundary point k = (0.5, 0.5, 0)", "least_direct_gap_eV": 0.81, "least_direct_gap_at": "near k = (0, 0.45, 0)", "band_gap_with_spin_orbit_eV": 0.6, "gap_type_with_spin_orbit": "direct, or nearly so", "least_direct_gap_with_spin_orbit_eV": 0.6}, "structure": {"cell": {"a": 4.562, "b": 6.501, "c": 23.077}, "sites": [["Ba", "2a", 0, 0, 0], ["Sn", "4i", 0, 0, 0.2038], ["Sn", "4i", 0, 0, 0.3976], ["Te", "2d", 0.5, 0, 0.5], ["Te", "4j", 0.5, 0, 0.1108], ["Te", "4j", 0.5, 0, 0.3025]], "relaxed_in": "r²SCAN+rVV10", "starting_structure": "a calculated one from the Alexandria database"}, "ground_state": {"method": "r²SCAN+rVV10", "program": "dft", "energy_above_hull_meV_per_atom": 51, "band_gap_eV": 0.56, "band_gap_with_spin_orbit_eV": 0.41, "magnetic_order": "none"}, "run_times": {"this_property": ["HSE06 single point with band energies, 2 runs (10 atoms): 16 s (15 k-points, bands at 2 k-points) and 36 s (48 k-points, bands at 9 k-points) on 16 vCPUs (AMD EPYC).", "HSE06+SOC single point with band energies (10 atoms, 15 k-points, bands at 2 k-points): 47 s on 32 vCPUs (AMD EPYC).", "Together these used 39 vCPU-minutes."]}}